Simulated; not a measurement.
{"formula": "MgNiBi", "space_group": "F-43m", "property": "relaxed structure and formation energy", "method": {"name": "r²SCAN", "program": "dft", "known_error": "On compounds other than oxides and halides in our tests, it missed measured formation enthalpies by 0.06 eV per atom and volumes by 1.6% on average."}, "notes": ["A learned potential took the relaxation's first steps, and DFT finished it. No distortion of lower symmetry was looked for, except any that an order of spins or orbitals brings, so the crystal may be unstable against one.", "The values with spin–orbit coupling rest on a further run, with no atom moved. All the others leave it out. In our tests on four compounds of Pb, formation energies lay 0.12 eV per atom below measured enthalpies on average without the coupling, and 0.03 below with it.", "The hull is built from a list of measured and predicted phases of these elements, in the same method. Most of those were relaxed by a learned potential and then loosely by DFT, which in a few left the potential's cell as it was.", "In our tests the cohesive energies of 22 transition metals missed by 0.4 eV per atom on average, and a compound carries its elements' errors in proportion.", "Without spin–orbit coupling, which lowers free atoms of Tl, Pb, Bi and Po, the cohesive energy is too high.", "The states at the Fermi level are averaged over about 0.1 eV.", "The formation energy is relative to hcp Mg, ferromagnetic fcc Ni and rhombohedral Bi.", "Our list of phases has no other structure of this formula, so none was compared."], "values": {"formation_energy_eV_per_atom": -0.21, "energy_above_hull_meV_per_atom": 0, "cohesive_energy_eV_per_atom": 3.09, "band_gap_eV": 0.0, "states_at_fermi_level_per_eV_per_atom": 0.48, "unenhanced_sommerfeld_coefficient_mJ_per_K2_per_mol_of_atoms": 1.12, "density_g_per_cm3": 8.14, "volume_Å3_per_atom": 19.86, "magnetic_order": "none", "formation_energy_with_spin_orbit_eV_per_atom": -0.173, "band_gap_with_spin_orbit_eV": 0.0, "states_at_fermi_level_with_spin_orbit_per_eV_per_atom": 0.45, "dimensions_of_bonding": 3, "is_polar": false, "nearest_neighbours_Å": {"Mg–Ni": 2.68, "Ni–Bi": 2.68}, "neighbours": {"Mg": "4 Ni at 2.68 Å and 6 Bi at 3.10 Å", "Ni": "4 Mg at 2.68 Å and 4 Bi at 2.68 Å", "Bi": "4 Ni at 2.68 Å and 6 Mg at 3.10 Å"}, "lowest_mixture_of_other_formulas": [{"formula": "MgNi2Bi4", "space_group": "Cmcm", "share_of_atoms": 0.389, "formation_energy_eV_per_atom": -0.11, "structure_is_from": "OQMD"}, {"formula": "MgNi2", "space_group": "P6_3/mmc", "share_of_atoms": 0.333, "formation_energy_eV_per_atom": -0.167, "structure_is_from": "the Materials Project"}, {"formula": "Mg3Bi2", "space_group": "Ia-3", "share_of_atoms": 0.278, "formation_energy_eV_per_atom": -0.324, "structure_is_from": "the Materials Project"}], "energy_above_that_mixture_meV_per_atom": -22}, "structure": {"cell": {"a": 6.2}, "sites": [["Mg", "4a", 0, 0, 0], ["Ni", "4c", 0.25, 0.25, 0.25], ["Bi", "4b", 0.5, 0.5, 0.5]], "relaxed_in": "r²SCAN", "before_relaxation": {"source": "a calculated one from the Materials Project", "space_group": "F-43m", "cell": {"a": 6.206}, "sites": [["Mg", "4a", 0, 0, 0], ["Ni", "4c", 0.25, 0.25, 0.25], ["Bi", "4b", 0.5, 0.5, 0.5]]}}, "notes_on_the_results": {"notes": ["The relaxed crystal is itself among the listed phases, one from the Materials Project, and the Materials Project or the COD lists a sample in its space group.", "No lower state came from starting with parallel spins."]}, "run_times": {"relaxation_and_ground_state": ["r²SCAN single point, 4 runs (3 atoms): from 2 s (8×8×8 k-mesh, light settings) to 15 s (5×5×5 k-mesh, spin-polarised) on 4 vCPUs, summing to 29 s.", "r²SCAN relaxation, 2 runs (3 atoms, 4 steps): 9 s (9×9×9 k-mesh) and 25 s (15×15×15 k-mesh) on 4 vCPUs (AMD EPYC).", "r²SCAN single point with band energies (3 atoms, 9×9×9 k-mesh, bands at 132 k-points): 6 s on 4 vCPUs (AMD EPYC).", "r²SCAN single point with density of states (3 atoms, 13×13×13 k-mesh): 10 s on 4 vCPUs (AMD EPYC).", "r²SCAN+SOC single point with density of states (3 atoms, 13×13×13 k-mesh): 25 s on 4 vCPUs (AMD EPYC).", "Together these used 6.9 vCPU-minutes."]}}